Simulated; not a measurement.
{"material": "anatase TiO₂ with 1 Zn for Ti and 1 W for Ti in 16 formula units, in the lowest arrangement found, stress-free", "wanted": "its permittivity, soft modes and gap, as a capacitor's dielectric", "series": ["anatase TiO₂ with 1 Zn for Ti in 16 formula units, made neutral, in the lowest arrangement found, stress-free: what makes it neutral changes", "anatase TiO₂ with n times 1 Zn for Ti and 1 W for Ti, in the lowest arrangement found, stress-free: the share changes", "anatase TiO₂ with 1 M for Ti and 1 W for Ti in 16 formula units, in the lowest arrangement found, stress-free: M changes"], "method": "Plane-wave PAW DFT in VASP 6.6.1 (a patched build, r10), at 0 K and without spin, in a neutral periodic cell, Ti₁₄ZnWO₃₂. It has a cutoff of 600 eV, mostly the GW potentials, a correction for Pulay stress, and 4 k-points, moved a quarter of a step off Γ. The learned potential PET-MAD relaxed all 5 distinct arrangements of the added and missing atoms. It then searched for distortions from 184 shaken starts, and PBEsol relaxed its lowest 2 minima and went on from the lowest. The arrangements had two searches, of which the second and longer favoured symmetric ones, and replaced the first only if PBEsol put it 3 meV per formula unit lower. As the cell repeats, its added Zn and W atoms form endless rows of sites under 4 Å apart. Each functional relaxed the atoms and the lattice itself, and went on downhill wherever a vibration at Γ was unstable, alone or with a strain, whose stiffness was taken from the learned potential. So only distortions with this cell's period were tried. Force constants are by central differences: along all 141 directions in PBEsol, and along the soft and polar ones (23 in r²SCAN+rVV10 and 24 in the LDA) in the others, with PBEsol's between the rest. Optical permittivities and Born charges are by perturbation theory, which VASP doesn't have for meta-GGAs. So each permittivity that is labelled r²SCAN+rVV10 has that functional's structure and forces, but PBEsol's optical part and Born charges on that structure. For fields of 1 MV/cm, the atoms are relaxed at fixed strain under the field's forces on their zero-field Born charges, with the symmetry that the field leaves. Gaps are on a finer mesh through Γ. A hybrid's is for the r²SCAN+rVV10 structure, as PBEsol's gap there plus the hybrid's change from it on a coarse mesh. The dielectric-dependent hybrid is PBE0 with its share of exact exchange set to 1 over PBEsol's mean optical permittivity there. In r²SCAN+rVV10 the force on an atom of Zn has a numerical ripple as it crosses the real-space grid. That was measured by sliding the whole crystal rigidly, at one k-point, and taken off the force constants, though some of it remains in the structure and in the values in a field. ", "definitions": "Permittivities are relative and at fixed strain, for one domain with classical ions at 0 K, and have no part from moving walls, hopping defects or carriers. a, b and c are the conventional axes of the ideal anatase structure, as this cell deforms them. Where it shears them, values along a, b and c are along the three perpendicular directions that lie nearest to them. A mean is a third of the trace. A numerical range is for every force constant being 0.1 eV/Å² stiffer or softer, and a permittivity is given as over a value where a direction that carries a dipole is too flat to resolve. The permittivity between two fields is the change in electric displacement over the change in field, each applied to the relaxed cell. An axis's soft mode is the lowest transverse vibration that gives at least a tenth of the ions' permittivity along it, or else the one that gives most. Where several give about a tenth, a slight change in the forces can change which that is. A negative frequency is an imaginary one. A polar distortion is one that allows a polarisation which the ions on their ideal sites wouldn't, and may be only a dopant's off-centring. Shifts are from the nearest ideal sites, less the anions' mean shift. Their polarisation has no part from the electrons, and includes that of the atoms that move around a dopant or vacancy, which isn't ferroelectricity. Space groups hold within 0.012 Å, and coordinations are Hoppe's effective ones. A cell's framework is the bonds of the cations on Ti's sites, up to 1.3 times each one's mean length. The cell counts as its phase while it keeps most of the ideal framework's bonds, gains few others, and keeps roughly its shape, so it may be tilted, distorted, or rebuilt around a dopant.", "known_errors": ["Against measurements, where the first method is judged by marks that were set beforehand. In these checks alone, a cell with any polar distortion counts as having a 1/ε of 0, since none of the measured crystals is ferroelectric.", "1/ε of rutile, anatase, SnO₂ and GeO₂ at room temperature, in r²SCAN+rVV10, PBEsol and the LDA: 7 values are off by a mean 27%, 31% and 21%, or with signs −23%, −31% and −19% (mark 20%). That misses.", "1/ε of rutile, titanates and BaZrO₃ under 50 K, in r²SCAN+rVV10, PBEsol and the LDA: 6 values are off by a mean 32%, 49% and 31%, or with signs −27%, −49% and −2.7% (mark 20%). That misses.", "1/ε between undoped oxides or their axes, in r²SCAN+rVV10, PBEsol and the LDA: 20 changes are off by 23%, 24% and 26% of their mean size (mark 50%); the sign is right in 20, 20 and 20 of 20 (mark 80%). That passes. Scored again afterwards, with each polar cell's own permittivity: 20 changes are off by 24%, 26% and 26% of their mean size; the sign is right in 20, 19 and 20 of 20.", "1/ε with doping or alloying, in rutile, perovskites and MgO, where Al in rutile has only a sign, in r²SCAN+rVV10, PBEsol and the LDA: 7 changes are off by 132%, 122% and 136% of their mean size (mark 50%); the sign is right in 8, 5 and 7 of 10 (mark 80%). That misses. Scored again afterwards, with each polar cell's own permittivity: 7 changes are off by 62%, 72% and 63% of their mean size; the sign is right in 8, 6 and 7 of 10.", "SrTiO₃'s permittivity between ±1 MV/cm at room temperature, from a fit that is probably extrapolated, and which of two directions in rutile a field lowers more, in r²SCAN+rVV10, PBEsol and the LDA: 1 value is off by 39%, 54% and 17%, or with signs 39%, 54% and 17% (mark 30%); the sign is right in 1, 1 and 1 of 1 (mark 100%). That misses.", "Undoped oxides' soft modes at room temperature, in r²SCAN+rVV10, PBEsol and the LDA: 11 values are off by a mean 17%, 27% and 15%, or with signs −14%, −27% and −9% (mark 15%). That misses.", "Undoped oxides' lattice constants at room temperature, in r²SCAN+rVV10, PBEsol and the LDA: 12 values are off by a mean 0.2%, 0.3% and 1.2%, or with signs −0.2%, −0.3% and −1.2% (mark 0.5%). That passes.", "Undoped oxides' optical permittivity, which for the first method is PBEsol's on its structure, in r²SCAN+rVV10, PBEsol and the LDA: 7 values are off by a mean 15%, 16% and 15%, or with signs 15%, 16% and 15% (mark 10%). That misses.", "Undoped oxides' gaps, mostly optical ones, in HSE06, the dielectric-dependent hybrid, r²SCAN+rVV10, PBEsol and the LDA: 18 values are off by a mean 8%, 6%, 29%, 42% and 40%, or with signs −2.6%, 3.0%, −29%, −42% and −40% (mark 10%); 11 changes are off by 38%, 20%, 38%, 48% and 43% of their mean size (mark 50%); the sign is right in 10, 11, 10, 9 and 10 of 11 (mark 80%). That passes.", "A ferroelectric cell's permittivity is that of one frozen domain. So a dopant or strain that makes it more polar can lower it here, and yet raise it at room temperature, by bringing the Curie point nearer. No such permittivity has a check against measurements.", "A finer k-mesh moved a soft mode's force constant by up to 0.1 eV/Å² in rutile, anatase and SrTiO₃, which is about 3% of a permittivity of 100, and 30% of one of 1,000. Equivalent axes can differ by as much. Four cases were repeated whole on finer meshes, which moved their gaps by under 1%.", "In the first 63 repeats in Quantum ESPRESSO, with other potentials, PBEsol's 1/ε differed by a median 3%. Soft crystals differed more: KTaO₃'s permittivity was about 330 here and 2,500 there, and BaO's 109 and 75.", "A doped cell is one arrangement, and not an average over them. So the arrangement, and the cell's shape, can decide the sign of a change, and of a trend with the share.", "The learned potential slightly favours polar forms. Of the first 135 cells that were searched again from another seed, two ended lower, by 1 and 4 meV per formula unit. "], "static_permittivity_along_a_b_c": {"r²SCAN+rVV10": [48.9, 68.6, 24.8], "PBEsol": [52.6, 85.0, 26.3], "LDA": [44.6, 59.1, 24.7]}, "mean_static_permittivity": {"r²SCAN+rVV10": 47.4, "PBEsol": 54.7, "LDA": 42.8}, "optical_permittivity_along_a_b_c": {"PBEsol on the r²SCAN+rVV10 structure": [6.64, 6.71, 6.01], "PBEsol": [6.63, 6.7, 6.01], "LDA": [6.7, 6.74, 6.03]}, "along b (the most polarisable axis in PBEsol)": {"static_permittivity's_numerical_range": {"r²SCAN+rVV10": [66.7, 70.9], "PBEsol": [80.7, 91.0], "LDA": [57.8, 60.6]}, "permittivity_between_fields_of_±1_MV_per_cm": {"r²SCAN+rVV10": 65.1, "PBEsol": 72.5, "LDA": 57.5}, "polarisation_gained_in_each_field_uC_per_cm2": {"r²SCAN+rVV10": [5.67, 5.67], "PBEsol": [6.33, 6.33], "LDA": [5.01, 5.01]}, "energy_stored_in_each_field_J_per_cm3": {"r²SCAN+rVV10": [2.74, 2.74], "PBEsol": [2.94, 2.94], "LDA": [2.46, 2.46]}}, "soft_mode_along_a_b_c_per_cm": {"r²SCAN+rVV10": [244, 122, 324], "PBEsol": [234, 53, 312], "LDA": [246, 125, 330]}, "its_share_of_the_ions'_permittivity": {"r²SCAN+rVV10": [0.61, 0.24, 0.16], "PBEsol": [0.63, 0.16, 0.37], "LDA": [0.5, 0.18, 0.23]}, "the_cell's_lowest_and_highest_optical_vibration_per_cm": {"PBEsol": [53, 862]}, "gap_eV": {"r²SCAN+rVV10": 2.34, "PBEsol": 1.98, "LDA": 1.89, "HSE06": 3.56, "dielectric-dependent hybrid": 3.41}, "dielectric-dependent_hybrid's_share_of_exact_exchange": 0.155, "space_group": {"r²SCAN+rVV10": "Pmm2, whose arrangement is itself polar", "PBEsol": "Pmm2, whose arrangement is itself polar", "LDA": "Pmm2, whose arrangement is itself polar"}, "a_b_c_A": {"r²SCAN+rVV10": [3.788, 3.778, 9.591], "PBEsol": [3.784, 3.772, 9.629], "LDA": [3.754, 3.744, 9.539]}, "angles_deg": {"r²SCAN+rVV10": [90.0, 90.0, 90.0], "PBEsol": [90.0, 90.0, 90.0], "LDA": [90.0, 90.0, 90.0]}, "volume_per_formula_unit_A3": {"r²SCAN+rVV10": 34.32, "PBEsol": 34.35, "LDA": 33.51}, "mean_polar_shift_of_Ti_along_a_b_c_A": {"r²SCAN+rVV10": [0.0, 0.0, 0.007], "PBEsol": [0.0, 0.0, 0.007], "LDA": [0.0, 0.0, 0.007]}, "polarisation_of_the_ions'_shifts_by_formal_charges_uC_per_cm2": {"r²SCAN+rVV10": 1.8, "PBEsol": 1.8, "LDA": 1.8}, "what_explains_them_in_r²SCAN+rVV10": {"by_element": {"Ti": {"mean_bond_A": 1.943, "shortest_bond_A": 1.854, "coordination": 5.9, "largest_shift_A": 0.11, "mean_PBEsol_born_charge_along_a_b_c_e": [6.45, 6.5, 5.52]}, "Zn": {"mean_bond_A": 2.04, "shortest_bond_A": 1.98, "coordination": 5.7, "largest_shift_A": 0.0, "mean_PBEsol_born_charge_along_a_b_c_e": [2.89, 2.7, 2.77]}, "W": {"mean_bond_A": 1.905, "shortest_bond_A": 1.857, "coordination": 5.9, "largest_shift_A": 0.04, "mean_PBEsol_born_charge_along_a_b_c_e": [6.58, 8.2, 7.3]}, "O": {"largest_shift_A": 0.19, "mean_PBEsol_born_charge_along_a_b_c_e": [-3.12, -3.19, -2.73]}}, "framework's_bonds": {"ideal": 96, "lost": 0, "new": 0}, "valence_edge": {"over_the_mean_potential_at_the_oxygen_cores_eV": 122.62, "elements'_shares": {"O": 0.72, "Zn": 0.2, "Ti": 0.08}}, "conduction_edge": {"over_the_mean_potential_at_the_oxygen_cores_eV": 124.95, "elements'_shares": {"Ti": 0.97}}}, "changes": {"from": "anatase TiO₂, stress-free", "1000 over the mean static permittivity": {"r²SCAN+rVV10": 0.1, "PBEsol": -1.0, "LDA": 1.0, "methods_agree_on_the_sign": "no"}, "the permittivity between fields of ±1 MV/cm along the most polarisable axis": {"r²SCAN+rVV10": 7.8, "PBEsol": 9.9, "LDA": 4.4, "methods_agree_on_the_sign": "yes"}, "the gap, in eV": {"r²SCAN+rVV10": -0.21, "PBEsol": -0.16, "LDA": -0.22, "HSE06": -0.13, "dielectric-dependent hybrid": -0.09, "methods_agree_on_the_sign": "yes"}}, "r²SCAN+rVV10_structure": {"cell_A": [[7.577, 0.0, 0.0], [0.0, 7.556, 0.0], [0.0, 0.0, 9.591]], "fractional_positions": {"Ti": "0.0031 0.0000 0.9987; 0.2500 0.2546 0.5046; 0.0045 0.2474 0.2509; 0.2500 0.0000 0.7428; 0.0098 0.5000 0.0085; 0.2500 0.7454 0.5046; 0.0045 0.7526 0.2509; 0.4969 0.0000 0.9987; 0.7500 0.2449 0.4908; 0.4955 0.2474 0.2509; 0.7500 0.0000 0.7546; 0.4902 0.5000 0.0085; 0.7500 0.7551 0.4908; 0.4955 0.7526 0.2509", "Zn": "0.2500 0.5000 0.7492", "W": "0.7500 0.5000 0.7540", "O": "0.9983 0.0000 0.2074; 0.2500 0.2450 0.7018; 0.9985 0.2485 0.4562; 0.2500 0.0000 0.9573; 0.2500 0.0000 0.5372; 0.9972 0.2490 0.0433; 0.2500 0.2468 0.2873; 0.9982 0.0000 0.7922; 0.9986 0.5000 0.2102; 0.2500 0.7550 0.7018; 0.9985 0.7515 0.4562; 0.2500 0.5000 0.9717; 0.2500 0.5000 0.5220; 0.9972 0.7510 0.0433; 0.2500 0.7532 0.2873; 0.9887 0.5000 0.7977; 0.5017 0.0000 0.2074; 0.7500 0.2538 0.7098; 0.5015 0.2485 0.4562; 0.7500 0.0000 0.9562; 0.7500 0.0000 0.5452; 0.5028 0.2490 0.0433; 0.7500 0.2482 0.2927; 0.5018 0.0000 0.7922; 0.5014 0.5000 0.2102; 0.7500 0.7462 0.7098; 0.5015 0.7515 0.4562; 0.7500 0.5000 0.9582; 0.7500 0.5000 0.5468; 0.5028 0.7510 0.0433; 0.7500 0.7518 0.2927; 0.5113 0.5000 0.7977"}}, "run_times": ["a search with the learned potential PET-MAD (48 atoms): 144 s on 16 vCPUs (Intel Xeon).", "a search with the learned potential PET-MAD (48 atoms): 345 s on 32 vCPUs (AMD EPYC).", "PBEsol relaxation in VASP, 3 runs (48 atoms): 304 to 560 s each on 32 vCPUs (AMD EPYC, Intel Xeon).", "PBEsol forces on displaced atoms in VASP, 4 runs (48 atoms): 1,691 to 3,590 s each on 32 vCPUs (AMD EPYC, Intel Xeon).", "r²SCAN+rVV10 relaxation in VASP (48 atoms): 1,387 s on 32 vCPUs (Intel Xeon).", "PBEsol permittivity and Born charges by perturbation theory in VASP, 2 runs (48 atoms): 2,482 to 3,413 s each on 32 vCPUs (AMD EPYC).", "r²SCAN+rVV10 forces on displaced atoms in VASP, 4 runs (48 atoms): 862 to 4,394 s each on 32 vCPUs (AMD EPYC, Intel Xeon).", "r²SCAN+rVV10 forces on a crystal that slides across the grid in VASP (48 atoms): 2,698 s on 16 vCPUs (AMD EPYC).", "r²SCAN+rVV10 relaxation under constant forces in VASP, 2 runs (48 atoms): 652 to 1,375 s each on 32 vCPUs (AMD EPYC, Intel Xeon).", "r²SCAN+rVV10 levels on a fine mesh in VASP (48 atoms): 1,280 s on 32 vCPUs (AMD EPYC).", "PBEsol relaxation under constant forces in VASP (48 atoms): 578 s on 32 vCPUs (AMD EPYC).", "PBEsol levels on a fine mesh in VASP, 2 runs (48 atoms): 762 to 1,219 s each on 32 vCPUs (AMD EPYC, Intel Xeon).", "LDA relaxation in VASP (48 atoms): 656 s on 32 vCPUs (AMD EPYC).", "LDA forces on displaced atoms in VASP, 2 runs (48 atoms): 320 to 1,771 s each on 32 vCPUs (AMD EPYC, Intel Xeon).", "LDA permittivity and Born charges by perturbation theory in VASP (48 atoms): 1,510 s on 32 vCPUs (AMD EPYC).", "LDA relaxation under constant forces in VASP (48 atoms): 571 s on 32 vCPUs (AMD EPYC).", "LDA levels on a fine mesh in VASP (48 atoms): 736 s on 32 vCPUs (Intel Xeon).", "HSE06 single point in VASP (48 atoms): 1,983 s on 32 vCPUs (Intel Xeon).", "dielectric-dependent hybrid single point in VASP (48 atoms): 1,708 s on 32 vCPUs (AMD EPYC)."]}